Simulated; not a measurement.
{"formula": "IrSn2", "space_group": "Cmce", "property": "Mössbauer parameters", "of": {"nucleus": "193Ir"}, "method": {"name": "r²SCAN", "program": "dft", "known_error": "These runs use's own PAW data, which differ from the ground state's."}, "notes": ["Spin–orbit coupling is left out, which can move the gradients at and beside Ir and Sn. In our tests it moved some heavy elements' by next to nothing, and Bi's in Bi₂Se₃ by over half."], "values": {"sites": {"Ir": {"isomer_shift_mm_per_s": -0.52, "quadrupole_splitting_mm_per_s": -0.38, "Vzz_1e21_V_per_m2": -2.43, "asymmetry": 0.27, "Vzz_axis": "along a (towards a neighbouring Ir)"}}}, "structure": {"cell": {"a": 12.232, "b": 6.357, "c": 6.36}, "sites": [["Ir", "8d", 0.1194, 0, 0], ["Sn", "8e", 0.25, 0.2456, 0.25], ["Sn", "8f", 0, 0.1597, 0.6596]], "relaxed_in": "r²SCAN", "starting_structure": "a guess, made by putting other elements into another crystal's structure, and relaxing or resizing it with learned potentials"}, "ground_state": {"method": "r²SCAN", "program": "dft", "energy_above_hull_meV_per_atom": 26, "magnetic_order": "none"}, "notes_on_the_results": {"notes": ["The parameters are for atoms at rest. Velocities are for the γ ray of 73 keV. The splitting has the sign of eQVzz, for the ground level's tabulated quadrupole moment Q of +751 mb (Stone, IAEA, INDC(NDS)-0833, 2021).", "At Ir, a coarser mesh of k-points changes the quadrupole splitting by 0.04 mm/s.", "By Löwdin's projections in the DFT code, Ir's d orbitals hold 8.22 electrons, and dxy + dx²−y² − (dxz + dyz)/2 − dz² is +0.03, with z along the axis of Vzz. These counts move charge from anions to cations, so they compare only between sites with like neighbours, and to about 0.03 electron. A positive imbalance makes Vzz more positive, but uneven p orbitals, which aren't counted, often outweigh it.", "The isomer shift is against Ir metal, from the density at the nucleus by a straight line that is fitted to the measured shifts of 7 sites. So few sites make the known error itself unsure, and five of them are complex ions, which we calculated in salts of our own choice.", "The remaining notes are on the crystal's structure and ground state.", "The crystal lies 26 meV per atom above another structure of this formula, a measured one (COD 9009019) in space group Fm-3m."]}, "run_times": {"this_property": ["r²SCAN single point with electric field gradients (12 atoms, 768 k-points): 51 s on 4 vCPUs (Intel Xeon).", "r²SCAN single point with electric field gradients on a coarser k-mesh as a check (12 atoms, 360 k-points): 40 s on 4 vCPUs (Intel Xeon).", "r²SCAN single point (12 atoms, 360 k-points): 16 s on 16 vCPUs (Intel Xeon).", "Together these used 10 vCPU-minutes."]}}